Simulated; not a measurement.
{"formula": "KTlPu2Cl8", "space_group": "P2/m", "property": "band gap", "method": {"name": "HSE06, without phonons or spin–orbit coupling", "program": "dft", "known_error": "We have no test on such magnets, and in our tests on four magnetic dioxides of actinides HSE06 missed the measured gap by 0.3 eV on average."}, "notes": ["The least direct gap is taken within one spin.", "Spin–orbit coupling, which is left out, may narrow this gap.", "In our tests on 202 insulators with thallium, it took 0.15 eV off the gap in the median, and up to 1.0.", "HSE06 with spin–orbit coupling isn't set up here for magnets.", "Coordinates of k are in the reciprocal axes of the conventional cell.", "The remaining notes are on the crystal's structure and ground state.", "A partly filled 5f shell has several states in r²SCAN, and a calculation can end in one that is up to 0.1 eV per atom above the lowest, with another gap and another ranking of the magnetic orders.", "r²SCAN puts the filled 5f levels of plutonium too high and the empty ones too low, so the real gap may be much wider than r²SCAN's, as it was by 1.5 to 2 eV in our tests of three dioxides.", "r²SCAN+rVV10 can choose the wrong magnetic order, or give one to a crystal that really has none."], "caution": "The crystal's structure or ground state is in some doubt; see the notes after the results.", "structure": {"cell": {"a": 4.743, "b": 9.552, "c": 7.392, "beta": 90.94}, "sites": [["K", "1a", 0, 0, 0], ["Tl", "1b", 0, 0.5, 0], ["Pu", "2l", 0.5, 0.2489, 0.5], ["Cl", "2m", 0.4931, 0, 0.7193], ["Cl", "2n", 0.4923, 0.5, 0.715], ["Cl", "4o", 0.0021, 0.2477, 0.2814]], "relaxed_in": "r²SCAN+rVV10", "starting_structure": "a calculated one from the Alexandria database"}, "values": {"band_gap_eV": 3.0, "gap_type": "indirect", "valence_top_at": "zone-boundary point k = (0, 0, 0.5)", "conduction_bottom_at": "zone-boundary point k = (0.5, 0, −0.5)", "least_direct_gap_eV": 3.05, "least_direct_gap_at": "zone-boundary point k = (0, 0, 0.5)", "band_gap_with_spin_orbit_eV": null}, "ground_state": {"method": "r²SCAN+rVV10", "program": "dft", "energy_above_hull_meV_per_atom": 50, "band_gap_eV": 0.8, "magnetic_order": "ferromagnetic", "kind_of_order_is_decided_in_this_method": false}, "notes_on_the_results": {"notes": ["Both edges belong to the majority spin.", "The remaining notes are on the crystal's structure and ground state.", "The crystal's relaxation moved far from the starting structure.", "The ground state's moments on plutonium are the spins alone, without the orbital moments that spin–orbit coupling brings. The real moments on plutonium, and their order, may be quite different, or they may vanish."]}, "run_times": {"this_property": ["HSE06 single point with band energies, 2 runs (12 atoms, 24 k-points, bands at 5 k-points, spin-polarised): 4.6 to 7.2 min each on 16 vCPUs (Intel Xeon).", "PBEsol+U single point, 2 runs (12 atoms, 12 k-points, spin-polarised): 14 to 21 s each on 4 vCPUs (Intel Xeon).", "PBEsol+U search for the lowest filling of the orbitals (12 atoms, 12 k-points, spin-polarised, light settings): 56 s on 4 vCPUs (Intel Xeon).", "Together these used 3.3 vCPU-hours."]}}